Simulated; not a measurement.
{"series": "Ions by the loss of Br from ZrClBrₙ, in the gas", "what_changes": "the number of Br ligands, n", "about": "These values are gathered from the members' own records, and the series may have further members that aren't given here. A pair of members is compared in the methods that have both. The methods disagree on it if two put it in opposite orders, each by more than any stated margin, and it's otherwise too close to tell if one is within that margin. Signs are counted likewise. A percentage is null where the mean size is within the margin. Agreement between methods doesn't show that they're right.", "quantities": [{"quantity": "the threshold at 0 K of dissociative attachment, with the electron on what is lost, in eV", "methods_and_checks": ["A threshold is the least energy that an electron has to bring for the parts at rest, with no barrier or resonance calculated, and a negative one means that the step gives out energy. Single points in PySCF, in a triple-zeta basis with diffuse functions (quadruple zeta for CCSD(T)), on ωB97X-D3(BJ) structures, with a shared spin–orbit shift and, unless the value is vertical, zero-point energy. A member may never have been made. Each ion has the lowest form that any start reached. Other isomers weren't searched for, and may lie lower. Thresholds of attachment aren't checked against measurements."], "members": [{"member": "e⁻ + ZrClBr → ZrCl + Br⁻", "note": "The doublet of ZrCl lies too close to its quartet to be sure of its spin.", "ωB97M-V": 1.39, "PBE0-D3(BJ)": 1.36, "r²SCAN-D4": 1.33, "B2GP-PLYP-D3(BJ)": 1.59, "CCSD(T)": 1.52}, {"member": "e⁻ + ZrClBr2 → ZrClBr + Br⁻", "ωB97M-V": 1.27, "PBE0-D3(BJ)": 1.29, "r²SCAN-D4": 1.31, "B2GP-PLYP-D3(BJ)": 1.41, "CCSD(T)": 1.33}, {"member": "e⁻ + ZrClBr3 → ZrClBr2 + Br⁻", "ωB97M-V": 0.84, "PBE0-D3(BJ)": 0.94, "r²SCAN-D4": 0.96, "B2GP-PLYP-D3(BJ)": 1.09, "CCSD(T)": 0.93}], "agreement": {"margin": 0.05, "all methods": {"on_each_member's_sign": {"agree": 3, "disagree": 0}, "on_each_pair's_order": {"agree": 2, "disagree": 0, "too_close_to_tell": 1}}, "PBE0-D3(BJ) against ωB97M-V": {"on_each_member's_sign": {"agree": 3, "disagree": 0}, "on_each_pair's_order": {"agree": 3, "disagree": 0}, "mean_difference": 0.03, "mean_absolute_difference_as_percent_of_the_mean_size": 4.3, "mean_absolute_difference_in_changes_between_members_as_percent_of_their_mean_size": 23.6}, "r²SCAN-D4 against ωB97M-V": {"on_each_member's_sign": {"agree": 3, "disagree": 0}, "on_each_pair's_order": {"agree": 2, "disagree": 0, "too_close_to_tell": 1}, "mean_difference": 0.0333, "mean_absolute_difference_as_percent_of_the_mean_size": 6.3, "mean_absolute_difference_in_changes_between_members_as_percent_of_their_mean_size": 32.7}, "B2GP-PLYP-D3(BJ) against ωB97M-V": {"on_each_member's_sign": {"agree": 3, "disagree": 0}, "on_each_pair's_order": {"agree": 3, "disagree": 0}, "mean_difference": 0.197, "mean_absolute_difference_as_percent_of_the_mean_size": 16.9, "mean_absolute_difference_in_changes_between_members_as_percent_of_their_mean_size": 20.0}, "CCSD(T) against ωB97M-V": {"on_each_member's_sign": {"agree": 3, "disagree": 0}, "on_each_pair's_order": {"agree": 3, "disagree": 0}, "mean_difference": 0.0933, "mean_absolute_difference_as_percent_of_the_mean_size": 8.0, "mean_absolute_difference_in_changes_between_members_as_percent_of_their_mean_size": 12.7}}}, {"quantity": "the threshold at 0 K of dissociative ionisation, in eV", "methods_and_checks": ["A threshold is the least energy that an electron has to bring for the parts at rest, with no barrier or resonance calculated, and a negative one means that the step gives out energy. Single points in PySCF, in a triple-zeta basis with diffuse functions (quadruple zeta for CCSD(T)), on ωB97X-D3(BJ) structures, with a shared spin–orbit shift and, unless the value is vertical, zero-point energy. A member may never have been made. Each ion has the lowest form that any start reached. Other isomers weren't searched for, and may lie lower. The check that follows covers only the members that are marked as within it. On 16 measured thresholds of dissociative ionisation (of halomethanes, three hydrides and three carbonyls), ωB97M-V is off by a mean of 0.25 eV (2.1%), which passes the limit of 3% that was set beforehand, as do its trends."], "members": [{"member": "e⁻ + ZrClBr → ZrCl⁺ + Br + 2 e⁻", "ωB97M-V": 11.14, "PBE0-D3(BJ)": 11.25, "r²SCAN-D4": 11.32, "B2GP-PLYP-D3(BJ)": 11.29, "CCSD(T)": 11.26}, {"member": "e⁻ + ZrClBr2 → ZrClBr⁺ + Br + 2 e⁻", "ωB97M-V": 11.67, "PBE0-D3(BJ)": 11.72, "r²SCAN-D4": 11.78, "B2GP-PLYP-D3(BJ)": 11.82, "CCSD(T)": 11.8}, {"member": "e⁻ + ZrClBr3 → ZrClBr2⁺ + Br + 2 e⁻", "ωB97M-V": 11.86, "PBE0-D3(BJ)": 11.88, "r²SCAN-D4": 11.93, "B2GP-PLYP-D3(BJ)": 11.99, "CCSD(T)": 11.95}], "agreement": {"margin": 0.05, "all methods": {"on_each_member's_sign": {"agree": 3, "disagree": 0}, "on_each_pair's_order": {"agree": 3, "disagree": 0}}, "PBE0-D3(BJ) against ωB97M-V": {"on_each_member's_sign": {"agree": 3, "disagree": 0}, "on_each_pair's_order": {"agree": 3, "disagree": 0}, "mean_difference": 0.06, "mean_absolute_difference_as_percent_of_the_mean_size": 0.5, "mean_absolute_difference_in_changes_between_members_as_percent_of_their_mean_size": 12.5}, "r²SCAN-D4 against ωB97M-V": {"on_each_member's_sign": {"agree": 3, "disagree": 0}, "on_each_pair's_order": {"agree": 3, "disagree": 0}, "mean_difference": 0.12, "mean_absolute_difference_as_percent_of_the_mean_size": 1.0, "mean_absolute_difference_in_changes_between_members_as_percent_of_their_mean_size": 15.3}, "B2GP-PLYP-D3(BJ) against ωB97M-V": {"on_each_member's_sign": {"agree": 3, "disagree": 0}, "on_each_pair's_order": {"agree": 3, "disagree": 0}, "mean_difference": 0.143, "mean_absolute_difference_as_percent_of_the_mean_size": 1.2, "mean_absolute_difference_in_changes_between_members_as_percent_of_their_mean_size": 2.8}, "CCSD(T) against ωB97M-V": {"on_each_member's_sign": {"agree": 3, "disagree": 0}, "on_each_pair's_order": {"agree": 3, "disagree": 0}, "mean_difference": 0.113, "mean_absolute_difference_as_percent_of_the_mean_size": 1.0, "mean_absolute_difference_in_changes_between_members_as_percent_of_their_mean_size": 5.6}}}, {"quantity": "the threshold at 0 K of dissociative attachment, with the electron on what remains, in eV", "methods_and_checks": ["A threshold is the least energy that an electron has to bring for the parts at rest, with no barrier or resonance calculated, and a negative one means that the step gives out energy. Single points in PySCF, in a triple-zeta basis with diffuse functions (quadruple zeta for CCSD(T)), on ωB97X-D3(BJ) structures, with a shared spin–orbit shift and, unless the value is vertical, zero-point energy. A member may never have been made. Each ion has the lowest form that any start reached. Other isomers weren't searched for, and may lie lower. Thresholds of attachment aren't checked against measurements."], "members": [{"member": "e⁻ + ZrClBr → ZrCl⁻ + Br", "note": "In the reference determinant of B2GP-PLYP-D3(BJ), ZrCl⁻ is a mixture of spins (⟨S²⟩ is 2.22, against 2.00 for a pure triplet), which makes B2GP-PLYP-D3(BJ) less sure.", "ωB97M-V": 3.49, "PBE0-D3(BJ)": 3.68, "r²SCAN-D4": 3.75, "B2GP-PLYP-D3(BJ)": 3.75, "CCSD(T)": 3.49}, {"member": "e⁻ + ZrClBr2 → ZrClBr⁻ + Br", "note": "The methods disagree on the spin of ZrClBr⁻: the quartet is lower in PBE0-D3(BJ), by up to 0.02 eV. The relaxed ZrClBr⁻ is taken as the doublet in every method.", "ωB97M-V": 2.9, "PBE0-D3(BJ)": 3.25, "r²SCAN-D4": 3.26, "B2GP-PLYP-D3(BJ)": 3.15, "CCSD(T)": 2.97}, {"member": "e⁻ + ZrClBr3 → ZrClBr2⁻ + Br", "note": "The singlet of ZrClBr2⁻ lies too close to its triplet to be sure of its spin.", "ωB97M-V": 2.57, "PBE0-D3(BJ)": 2.72, "r²SCAN-D4": 2.85, "B2GP-PLYP-D3(BJ)": 2.94, "CCSD(T)": 2.76}], "agreement": {"margin": 0.05, "all methods": {"on_each_member's_sign": {"agree": 3, "disagree": 0}, "on_each_pair's_order": {"agree": 3, "disagree": 0}}, "PBE0-D3(BJ) against ωB97M-V": {"on_each_member's_sign": {"agree": 3, "disagree": 0}, "on_each_pair's_order": {"agree": 3, "disagree": 0}, "mean_difference": 0.23, "mean_absolute_difference_as_percent_of_the_mean_size": 7.7, "mean_absolute_difference_in_changes_between_members_as_percent_of_their_mean_size": 21.7}, "r²SCAN-D4 against ωB97M-V": {"on_each_member's_sign": {"agree": 3, "disagree": 0}, "on_each_pair's_order": {"agree": 3, "disagree": 0}, "mean_difference": 0.3, "mean_absolute_difference_as_percent_of_the_mean_size": 10.0, "mean_absolute_difference_in_changes_between_members_as_percent_of_their_mean_size": 10.9}, "B2GP-PLYP-D3(BJ) against ωB97M-V": {"on_each_member's_sign": {"agree": 3, "disagree": 0}, "on_each_pair's_order": {"agree": 3, "disagree": 0}, "mean_difference": 0.293, "mean_absolute_difference_as_percent_of_the_mean_size": 9.8, "mean_absolute_difference_in_changes_between_members_as_percent_of_their_mean_size": 13.0}, "CCSD(T) against ωB97M-V": {"on_each_member's_sign": {"agree": 3, "disagree": 0}, "on_each_pair's_order": {"agree": 3, "disagree": 0}, "mean_difference": 0.0867, "mean_absolute_difference_as_percent_of_the_mean_size": 2.9, "mean_absolute_difference_in_changes_between_members_as_percent_of_their_mean_size": 20.7}}}]}